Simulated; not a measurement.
{"formula": "Cs2RbAmF6", "space_group": "R-3m", "property": "band gap", "method": {"name": "HSE06, without phonons or spin–orbit coupling", "program": "our DFT code", "known_error": "We have no test on such magnets, and in our tests on four magnetic dioxides of actinides HSE06 missed the measured gap by 0.3 eV on average."}, "notes": ["The least direct gap is taken within one spin.", "With americium this gap may depend on the code: in our one test, of its diiodide, VASP's was 0.4 eV narrower than our DFT code's.", "Spin–orbit coupling, which is left out, splits a partly filled f shell, and may change this gap markedly.", "Coordinates of k are in the reciprocal axes of the conventional cell.", "The remaining notes are on the crystal's structure and ground state.", "Nearly all the compounds of Am from which the hull is built are copies of like elements' compounds, so a missing competing phase is likelier than usual.", "A partly filled 5f shell has several states in r²SCAN, and a calculation can end in one that is up to 0.1 eV per atom above the lowest, with another gap and another ranking of the magnetic orders. An order of the 5f electrons can distort a crystal far more here than it really does: in our tests it strained a cubic one by 3.5%. In our tests against measurement, r²SCAN bound trivalent americium too weakly, by about 0.8 eV for each Am atom, and tetravalent by 0.4. So it can make americium divalent where it really isn't.", "The ground state's moments on americium are the spins alone, without the orbital moments that spin–orbit coupling brings. In trivalent americium, the usual kind, the orbital moment cancels the spin, so americium may really have no moment.", "r²SCAN puts the filled 5f levels of americium too high and the empty ones too low, so the real gap may be much wider than r²SCAN's, as it was by 1.5 to 2 eV in our tests of three dioxides.", "r²SCAN can choose the wrong magnetic order, or give one to a crystal that really has none."], "caution": "The crystal's structure or ground state is in some doubt; see the notes after the results.", "structure": {"cell": {"a": 6.833, "c": 18.097}, "sites": [["Cs", "6c", 0, 0, 0.2281], ["Rb", "3a", 0, 0, 0], ["Am", "3b", 0, 0, 0.5], ["F", "18h", 0.1633, 0.8367, 0.5662]], "relaxed_in": "r²SCAN", "starting_structure": "a guess, made by putting other elements into another crystal's structure, with its cell estimated from like compounds, by learned potentials and a fit to DFT's volumes"}, "values": {"band_gap_eV": 3.73, "gap_type": "indirect, but nearly direct", "valence_top_at": "Γ", "conduction_bottom_at": "zone-boundary point k = (0, 0, 1.5)", "least_direct_gap_eV": 3.76, "least_direct_gap_at": "zone-boundary point k = (0, 0, 1.5)", "band_gap_with_spin_orbit_eV": null}, "ground_state": {"method": "r²SCAN", "program": "our DFT code", "energy_above_hull_meV_per_atom": 35, "band_gap_eV": 0.93, "band_gap_with_spin_orbit_eV": 0.67, "magnetic_order": "ferromagnetic", "kind_of_order_is_decided_in_this_method": false}, "notes_on_the_results": {"notes": ["Both edges belong to the majority spin.", "HSE06 with spin–orbit coupling isn't set up here for magnets. The change that the coupling makes in r²SCAN would leave a gap of 3.47 eV, but what it does to this partly filled shell there needn't hold in HSE06.", "The remaining notes are on the crystal's structure and ground state.", "The crystal's relaxation began in space group Fm-3m with 10 atoms in the primitive cell, and didn't keep that symmetry.", "The magnetic order is undecided, since the lowest states are too close to rank with confidence."]}, "run_times": {"this_property": ["Our DFT code, HSE06 single point with band energies, 2 runs (10 atoms, 3×3×3 k-mesh, bands at 4 k-points, spin-polarised): 99 s to 1.7 min each on 16 vCPUs (Intel Xeon).", "Our DFT code, PBEsol+U single point, 2 runs (10 atoms, 16 k-points, spin-polarised): 9 to 10 s each on 4 vCPUs (Intel Xeon).", "Our DFT code, PBEsol+U search for the lowest filling of the orbitals (10 atoms, 16 k-points, spin-polarised, light settings): 29 s on 4 vCPUs (Intel Xeon).", "Together these used 57 vCPU-minutes."]}}